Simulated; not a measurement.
{"series": "A free film of tetragonal (P4₂/nmc) Hf0.5Zr0.5O2 with (101) faces, 6 layers of cations thick, at its crystal's own lattice, with both faces ended alike, doped with 1 × (1 Si for Hf) in the cell", "what_changes": "the ending", "about": "These values are gathered from the members' own records, and the series may have further members that aren't given here. A pair of members is compared in the methods that have both. The methods disagree on it if two put it in opposite orders, each by more than any stated margin, and it's otherwise too close to tell if one is within that margin. Signs are counted likewise. A percentage is null where the mean size is within the margin. Agreement between methods doesn't show that they're right.", "quantities": [{"quantity": "the segregation energy from the middle to the top layer, in eV for each atom of the first-named dopant", "methods_and_checks": ["Single points, in VASP unless another code is named, on r²SCAN+rVV10 structures that the learned potential PET-MAD searched, at 0 K with static nuclei. One-shot HSE06 is HSE06's energy and levels on r²SCAN+rVV10's orbitals, without self-consistency. Each member is in the lowest form that was found to keep its phase and its dopants' depth, and their sites in those needn't be alike. r²SCAN+rVV10's segregation energies, against 4 estimated from annealed surfaces (Y in ZrO2 and Al2O3, Ca in MgO and Mg in Al2O3): 143% off on average (our mark is 50%), and 3 are too large in size; 4 of 4 have the right sign. This missed our marks. Their trends across dopants, and the solution energies, are unchecked. A search with twice the effort, from another seed, found a lower form, by over 0.05 eV a cell, in 3 of 35 of the dopants' depths that keep their phase. The largest gain was 1.05 eV a cell, or 70% of their mean solution energy."], "members": [{"member": "bare", "note": "Its record lists doubts.", "r²SCAN+rVV10": -0.179, "r²SCAN": -0.289, "PBEsol": -0.201, "LDA": -0.017, "one-shot HSE06": -0.487}, {"member": "2 × (H2O taken up) on each face", "r²SCAN+rVV10": -0.529, "r²SCAN": -0.532, "PBEsol": -0.388, "LDA": -0.342, "one-shot HSE06": -0.548}], "agreement": {"margin": 0.03, "all methods": {"on_each_member's_sign": {"agree": 1, "disagree": 0, "too_close_to_tell": 1}, "on_each_pair's_order": {"agree": 1, "disagree": 0}}, "r²SCAN against r²SCAN+rVV10": {"on_each_member's_sign": {"agree": 2, "disagree": 0}, "on_each_pair's_order": {"agree": 1, "disagree": 0}, "mean_difference": -0.0565, "mean_absolute_difference_as_percent_of_the_mean_size": 16.0, "mean_absolute_difference_in_changes_between_members_as_percent_of_their_mean_size": 30.6}, "PBEsol against r²SCAN+rVV10": {"on_each_member's_sign": {"agree": 2, "disagree": 0}, "on_each_pair's_order": {"agree": 1, "disagree": 0}, "mean_difference": 0.0595, "mean_absolute_difference_as_percent_of_the_mean_size": 23.0, "mean_absolute_difference_in_changes_between_members_as_percent_of_their_mean_size": 46.6}, "LDA against r²SCAN+rVV10": {"on_each_member's_sign": {"agree": 1, "disagree": 0, "too_close_to_tell": 1}, "on_each_pair's_order": {"agree": 1, "disagree": 0}, "mean_difference": 0.174, "mean_absolute_difference_as_percent_of_the_mean_size": 49.3, "mean_absolute_difference_in_changes_between_members_as_percent_of_their_mean_size": 7.1}, "one-shot HSE06 against r²SCAN+rVV10": {"on_each_member's_sign": {"agree": 2, "disagree": 0}, "on_each_pair's_order": {"agree": 1, "disagree": 0}, "mean_difference": -0.164, "mean_absolute_difference_as_percent_of_the_mean_size": 46.2, "mean_absolute_difference_in_changes_between_members_as_percent_of_their_mean_size": 82.6}}}, {"quantity": "the segregation energy from the middle to the second layer, in eV for each atom of the first-named dopant", "methods_and_checks": ["Single points, in VASP unless another code is named, on r²SCAN+rVV10 structures that the learned potential PET-MAD searched, at 0 K with static nuclei. One-shot HSE06 is HSE06's energy and levels on r²SCAN+rVV10's orbitals, without self-consistency. Each member is in the lowest form that was found to keep its phase and its dopants' depth, and their sites in those needn't be alike. r²SCAN+rVV10's segregation energies, against 4 estimated from annealed surfaces (Y in ZrO2 and Al2O3, Ca in MgO and Mg in Al2O3): 143% off on average (our mark is 50%), and 3 are too large in size; 4 of 4 have the right sign. This missed our marks. Their trends across dopants, and the solution energies, are unchecked. A search with twice the effort, from another seed, found a lower form, by over 0.05 eV a cell, in 3 of 35 of the dopants' depths that keep their phase. The largest gain was 1.05 eV a cell, or 70% of their mean solution energy."], "members": [{"member": "bare", "note": "Its record lists doubts.", "r²SCAN+rVV10": -0.04, "r²SCAN": -0.086, "PBEsol": -0.069, "LDA": 0.008, "one-shot HSE06": -0.171}, {"member": "2 × (H2O taken up) on each face", "r²SCAN+rVV10": -0.403, "r²SCAN": -0.421, "PBEsol": -0.323, "LDA": -0.275, "one-shot HSE06": -0.416}], "agreement": {"margin": 0.03, "all methods": {"on_each_member's_sign": {"agree": 1, "disagree": 0, "too_close_to_tell": 1}, "on_each_pair's_order": {"agree": 1, "disagree": 0}}, "r²SCAN against r²SCAN+rVV10": {"on_each_member's_sign": {"agree": 2, "disagree": 0}, "on_each_pair's_order": {"agree": 1, "disagree": 0}, "mean_difference": -0.032, "mean_absolute_difference_as_percent_of_the_mean_size": 14.4, "mean_absolute_difference_in_changes_between_members_as_percent_of_their_mean_size": 7.7}, "PBEsol against r²SCAN+rVV10": {"on_each_member's_sign": {"agree": 2, "disagree": 0}, "on_each_pair's_order": {"agree": 1, "disagree": 0}, "mean_difference": 0.0255, "mean_absolute_difference_as_percent_of_the_mean_size": 24.6, "mean_absolute_difference_in_changes_between_members_as_percent_of_their_mean_size": 30.0}, "LDA against r²SCAN+rVV10": {"on_each_member's_sign": {"agree": 1, "disagree": 0, "too_close_to_tell": 1}, "on_each_pair's_order": {"agree": 1, "disagree": 0}, "mean_difference": 0.088, "mean_absolute_difference_as_percent_of_the_mean_size": 39.7, "mean_absolute_difference_in_changes_between_members_as_percent_of_their_mean_size": 22.0}, "one-shot HSE06 against r²SCAN+rVV10": {"on_each_member's_sign": {"agree": 2, "disagree": 0}, "on_each_pair's_order": {"agree": 1, "disagree": 0}, "mean_difference": -0.072, "mean_absolute_difference_as_percent_of_the_mean_size": 32.5, "mean_absolute_difference_in_changes_between_members_as_percent_of_their_mean_size": 32.5}}}, {"quantity": "the segregation energy from the second to the top layer, in eV for each atom of the first-named dopant", "methods_and_checks": ["Single points, in VASP unless another code is named, on r²SCAN+rVV10 structures that the learned potential PET-MAD searched, at 0 K with static nuclei. One-shot HSE06 is HSE06's energy and levels on r²SCAN+rVV10's orbitals, without self-consistency. Each member is in the lowest form that was found to keep its phase and its dopants' depth, and their sites in those needn't be alike. r²SCAN+rVV10's segregation energies, against 4 estimated from annealed surfaces (Y in ZrO2 and Al2O3, Ca in MgO and Mg in Al2O3): 143% off on average (our mark is 50%), and 3 are too large in size; 4 of 4 have the right sign. This missed our marks. Their trends across dopants, and the solution energies, are unchecked. A search with twice the effort, from another seed, found a lower form, by over 0.05 eV a cell, in 3 of 35 of the dopants' depths that keep their phase. The largest gain was 1.05 eV a cell, or 70% of their mean solution energy."], "members": [{"member": "bare", "note": "Its record lists doubts.", "r²SCAN+rVV10": -0.14, "r²SCAN": -0.202, "PBEsol": -0.132, "LDA": -0.025, "one-shot HSE06": -0.316}, {"member": "2 × (H2O taken up) on each face", "r²SCAN+rVV10": -0.126, "r²SCAN": -0.111, "PBEsol": -0.065, "LDA": -0.067, "one-shot HSE06": -0.132}], "agreement": {"margin": 0.03, "all methods": {"on_each_member's_sign": {"agree": 1, "disagree": 0, "too_close_to_tell": 1}, "on_each_pair's_order": {"agree": 0, "disagree": 1}}, "r²SCAN against r²SCAN+rVV10": {"on_each_member's_sign": {"agree": 2, "disagree": 0}, "on_each_pair's_order": {"agree": 0, "disagree": 0, "too_close_to_tell": 1}, "mean_difference": -0.0235, "mean_absolute_difference_as_percent_of_the_mean_size": 28.9, "mean_absolute_difference_in_changes_between_members_as_percent_of_their_mean_size": null}, "PBEsol against r²SCAN+rVV10": {"on_each_member's_sign": {"agree": 2, "disagree": 0}, "on_each_pair's_order": {"agree": 0, "disagree": 0, "too_close_to_tell": 1}, "mean_difference": 0.0345, "mean_absolute_difference_as_percent_of_the_mean_size": 25.9, "mean_absolute_difference_in_changes_between_members_as_percent_of_their_mean_size": null}, "LDA against r²SCAN+rVV10": {"on_each_member's_sign": {"agree": 1, "disagree": 0, "too_close_to_tell": 1}, "on_each_pair's_order": {"agree": 0, "disagree": 0, "too_close_to_tell": 1}, "mean_difference": 0.087, "mean_absolute_difference_as_percent_of_the_mean_size": 65.4, "mean_absolute_difference_in_changes_between_members_as_percent_of_their_mean_size": null}, "one-shot HSE06 against r²SCAN+rVV10": {"on_each_member's_sign": {"agree": 2, "disagree": 0}, "on_each_pair's_order": {"agree": 0, "disagree": 0, "too_close_to_tell": 1}, "mean_difference": -0.091, "mean_absolute_difference_as_percent_of_the_mean_size": 68.4, "mean_absolute_difference_in_changes_between_members_as_percent_of_their_mean_size": null}}}, {"quantity": "the solution energy in the middle, against the dopants' and the host's own compounds, in eV for each atom of the first-named dopant", "methods_and_checks": ["Single points, in VASP unless another code is named, on r²SCAN+rVV10 structures that the learned potential PET-MAD searched, at 0 K with static nuclei. One-shot HSE06 is HSE06's energy and levels on r²SCAN+rVV10's orbitals, without self-consistency. Each member is in the lowest form that was found to keep its phase and its dopants' depth, and their sites in those needn't be alike. r²SCAN+rVV10's segregation energies, against 4 estimated from annealed surfaces (Y in ZrO2 and Al2O3, Ca in MgO and Mg in Al2O3): 143% off on average (our mark is 50%), and 3 are too large in size; 4 of 4 have the right sign. This missed our marks. Their trends across dopants, and the solution energies, are unchecked. A search with twice the effort, from another seed, found a lower form, by over 0.05 eV a cell, in 3 of 35 of the dopants' depths that keep their phase. The largest gain was 1.05 eV a cell, or 70% of their mean solution energy."], "members": [{"member": "bare", "note": "Its record lists doubts.", "r²SCAN+rVV10": 0.725, "r²SCAN": 0.821, "PBEsol": 0.674, "LDA": 0.581, "one-shot HSE06": 0.98}, {"member": "2 × (H2O taken up) on each face", "r²SCAN+rVV10": 0.85, "r²SCAN": 0.985, "PBEsol": 0.765, "LDA": 0.583, "one-shot HSE06": 1.133}], "agreement": {"margin": 0.03, "all methods": {"on_each_member's_sign": {"agree": 2, "disagree": 0}, "on_each_pair's_order": {"agree": 0, "disagree": 0, "too_close_to_tell": 1}}, "r²SCAN against r²SCAN+rVV10": {"on_each_member's_sign": {"agree": 2, "disagree": 0}, "on_each_pair's_order": {"agree": 1, "disagree": 0}, "mean_difference": 0.115, "mean_absolute_difference_as_percent_of_the_mean_size": 14.7, "mean_absolute_difference_in_changes_between_members_as_percent_of_their_mean_size": 31.2}, "PBEsol against r²SCAN+rVV10": {"on_each_member's_sign": {"agree": 2, "disagree": 0}, "on_each_pair's_order": {"agree": 1, "disagree": 0}, "mean_difference": -0.068, "mean_absolute_difference_as_percent_of_the_mean_size": 8.6, "mean_absolute_difference_in_changes_between_members_as_percent_of_their_mean_size": 27.2}, "LDA against r²SCAN+rVV10": {"on_each_member's_sign": {"agree": 2, "disagree": 0}, "on_each_pair's_order": {"agree": 0, "disagree": 0, "too_close_to_tell": 1}, "mean_difference": -0.206, "mean_absolute_difference_as_percent_of_the_mean_size": 26.1, "mean_absolute_difference_in_changes_between_members_as_percent_of_their_mean_size": 98.4}, "one-shot HSE06 against r²SCAN+rVV10": {"on_each_member's_sign": {"agree": 2, "disagree": 0}, "on_each_pair's_order": {"agree": 1, "disagree": 0}, "mean_difference": 0.269, "mean_absolute_difference_as_percent_of_the_mean_size": 34.2, "mean_absolute_difference_in_changes_between_members_as_percent_of_their_mean_size": 22.4}}}, {"quantity": "the solution energy in the top layer, against the dopants' and the host's own compounds, in eV for each atom of the first-named dopant", "methods_and_checks": ["Single points, in VASP unless another code is named, on r²SCAN+rVV10 structures that the learned potential PET-MAD searched, at 0 K with static nuclei. One-shot HSE06 is HSE06's energy and levels on r²SCAN+rVV10's orbitals, without self-consistency. Each member is in the lowest form that was found to keep its phase and its dopants' depth, and their sites in those needn't be alike. r²SCAN+rVV10's segregation energies, against 4 estimated from annealed surfaces (Y in ZrO2 and Al2O3, Ca in MgO and Mg in Al2O3): 143% off on average (our mark is 50%), and 3 are too large in size; 4 of 4 have the right sign. This missed our marks. Their trends across dopants, and the solution energies, are unchecked. A search with twice the effort, from another seed, found a lower form, by over 0.05 eV a cell, in 3 of 35 of the dopants' depths that keep their phase. The largest gain was 1.05 eV a cell, or 70% of their mean solution energy."], "members": [{"member": "bare", "note": "Its record lists doubts.", "r²SCAN+rVV10": 0.546, "r²SCAN": 0.532, "PBEsol": 0.474, "LDA": 0.564, "one-shot HSE06": 0.494}, {"member": "2 × (H2O taken up) on each face", "r²SCAN+rVV10": 0.321, "r²SCAN": 0.453, "PBEsol": 0.377, "LDA": 0.241, "one-shot HSE06": 0.585}], "agreement": {"margin": 0.03, "all methods": {"on_each_member's_sign": {"agree": 2, "disagree": 0}, "on_each_pair's_order": {"agree": 0, "disagree": 1}}, "r²SCAN against r²SCAN+rVV10": {"on_each_member's_sign": {"agree": 2, "disagree": 0}, "on_each_pair's_order": {"agree": 1, "disagree": 0}, "mean_difference": 0.059, "mean_absolute_difference_as_percent_of_the_mean_size": 16.8, "mean_absolute_difference_in_changes_between_members_as_percent_of_their_mean_size": 64.9}, "PBEsol against r²SCAN+rVV10": {"on_each_member's_sign": {"agree": 2, "disagree": 0}, "on_each_pair's_order": {"agree": 1, "disagree": 0}, "mean_difference": -0.008, "mean_absolute_difference_as_percent_of_the_mean_size": 14.8, "mean_absolute_difference_in_changes_between_members_as_percent_of_their_mean_size": 56.9}, "LDA against r²SCAN+rVV10": {"on_each_member's_sign": {"agree": 2, "disagree": 0}, "on_each_pair's_order": {"agree": 1, "disagree": 0}, "mean_difference": -0.031, "mean_absolute_difference_as_percent_of_the_mean_size": 11.3, "mean_absolute_difference_in_changes_between_members_as_percent_of_their_mean_size": 43.6}, "one-shot HSE06 against r²SCAN+rVV10": {"on_each_member's_sign": {"agree": 2, "disagree": 0}, "on_each_pair's_order": {"agree": 0, "disagree": 1}, "mean_difference": 0.106, "mean_absolute_difference_as_percent_of_the_mean_size": 36.4, "mean_absolute_difference_in_changes_between_members_as_percent_of_their_mean_size": 140.4}}}, {"quantity": "the change in the top's vacuum level over the bottom's, with the dopants in the top layer, in eV", "methods_and_checks": [{"for": ["bare"], "about": "Single points, in VASP unless another code is named, on r²SCAN+rVV10 structures that the learned potential PET-MAD searched, at 0 K with static nuclei. One-shot HSE06 is HSE06's energy and levels on r²SCAN+rVV10's orbitals, without self-consistency. Each member is in the lowest form that was found to keep its phase and its dopants' depth, and their sites in those needn't be alike. It hasn't been checked against measurements. A search with twice the effort, from another seed, found a lower form, by over 0.05 eV a cell, in 3 of 35 of the dopants' depths that keep their phase. The largest gain was 1.05 eV a cell, or 70% of their mean solution energy. A doped film often has several nearly tied forms, and which is lowest can change the vacuum's step by 1 eV, or as much as its whole size."}, {"for": ["2 × (H2O taken up) on each face"], "about": "Single points, in VASP unless another code is named, on r²SCAN+rVV10 structures that the learned potential PET-MAD searched, at 0 K with static nuclei. One-shot HSE06 is HSE06's energy and levels on r²SCAN+rVV10's orbitals, without self-consistency. Each member is in the lowest form that was found to keep its phase and its dopants' depth, and their sites in those needn't be alike. It hasn't been checked against measurements. A search with twice the effort, from another seed, found a lower form, by over 0.05 eV a cell, in 3 of 35 of the dopants' depths that keep their phase. The largest gain was 1.05 eV a cell, or 70% of their mean solution energy. With hydrogen on the faces, the levels depend on which of several nearly tied arrangements is lowest. In 33 of our first 94 watered films with several forms, those within 0.1 eV of each other differed by over 0.5 eV in the vacuum's step, and by up to 1.9 eV, or 30% of an ionisation energy. A doped film often has several nearly tied forms, and which is lowest can change the vacuum's step by 1 eV, or as much as its whole size."}], "members": [{"member": "bare", "note": "Its record lists doubts.", "r²SCAN+rVV10": 0.11, "r²SCAN": 0.12, "PBEsol": 0.11, "LDA": 0.09}, {"member": "2 × (H2O taken up) on each face", "r²SCAN+rVV10": -0.21, "r²SCAN": -0.21, "PBEsol": -0.2, "LDA": -0.21}], "agreement": {"margin": 0.05, "all methods": {"on_each_member's_sign": {"agree": 2, "disagree": 0}, "on_each_pair's_order": {"agree": 1, "disagree": 0}}, "r²SCAN against r²SCAN+rVV10": {"on_each_member's_sign": {"agree": 2, "disagree": 0}, "on_each_pair's_order": {"agree": 1, "disagree": 0}, "mean_difference": 0.005, "mean_absolute_difference_as_percent_of_the_mean_size": 3.1, "mean_absolute_difference_in_changes_between_members_as_percent_of_their_mean_size": 3.1}, "PBEsol against r²SCAN+rVV10": {"on_each_member's_sign": {"agree": 2, "disagree": 0}, "on_each_pair's_order": {"agree": 1, "disagree": 0}, "mean_difference": 0.005, "mean_absolute_difference_as_percent_of_the_mean_size": 3.1, "mean_absolute_difference_in_changes_between_members_as_percent_of_their_mean_size": 3.1}, "LDA against r²SCAN+rVV10": {"on_each_member's_sign": {"agree": 2, "disagree": 0}, "on_each_pair's_order": {"agree": 1, "disagree": 0}, "mean_difference": -0.01, "mean_absolute_difference_as_percent_of_the_mean_size": 6.3, "mean_absolute_difference_in_changes_between_members_as_percent_of_their_mean_size": 6.3}}}]}